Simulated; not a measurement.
{"material": "amorphous SiO₂/largely crystalline HfO₂ with an oxide layer of 75% Sn and 25% Ca", "family": "dipole layers between amorphous silica and largely crystalline hafnia", "design": {"dopant": "Ca", "codopant": "Sn", "share": 75}, "added_cations_1e14_per_cm2": {"Ca": 1.81, "Sn": 5.44}, "method": "Learned potentials made this structure. NEP89 quenched the two films, and PET-MAD relaxed them, and then, with every mass set to 25 u, melted the middle of the stack at 5000 K, held it at 3200 K for 4.5 ps, cooled it to 1400 K in 9 ps and then to 100 K, and relaxed it. r²SCAN at 500 eV (PAW, Γ point, dipole correction) then relaxed it for up to 12 steps, towards 0.12 eV/Å. Atoms tagged 0 stayed where the potentials put them, and those tagged 2 moved as one body. The undoped stacks' and crystalline oxides' values were calculated beforehand in the DFT code, with the same PAW files. A threshold shift is the vacuum step of a blank, which is the same stack with a layer of HfO₂, less this stack's.", "check_against_measurements": "This method missed its check: for six elements, differences between mean shifts were 0.32 V off, where 0.25 was allowed and predicting no change gives 0.44. That supports a large change's direction, and not its size. The other quantities are unchecked. No measured shift was compared for Ca. No measured shift was compared for Sn.", "limits": "There is no silicon channel, gate metal or fixed charge, and the layer was put at the interface by hand. The potentials have no explicit long-range electrostatics. PET-MAD's energies favour large dipoles more than r²SCAN's do, so it probably exaggerates differences between layers. The slab's free faces can set its gap. The melt's height is fixed by an assumed volume for each oxide, which the added thickness mostly repeats.", "note": "This is one small glass. Its step scatters from glass to glass by 0.6 to 1.2 V, depending on the layer, so only the mean of many is a prediction. A state's shares are as the DFT code divides it among the atoms, and another division would give other shares.", "zero_of_the_shifts": "The blank only adds HfO₂ to HfO₂, which should shift nothing, yet its vacuum step lies 0.26 ± 0.05 V from that of the stack with no layer, for an unknown cause. So the zero of these shifts is unsure by about that much, and those from the blank were mostly more negative than the measured ones. This layer's mean shift is negative from the blank and positive from the stack with no layer, so the calculation doesn't show which way it moves a threshold.", "threshold_shift_of_all_cells_V": {"mean": -0.205, "standard_error": 0.081, "cells": 120, "mean_from_the_stack_with_no_layer": 0.043}, "r2SCAN": {"vacuum_step_hafnia_less_silica_eV": -2.026, "slab_gap_eV": 3.343, "highest_filled_state_shares": {"O": 0.95, "Si": 0.0, "Hf": 0.04, "Ca": 0.0, "Sn": 0.0}, "lowest_empty_state_shares": {"O": 0.59, "Si": 0.04, "Hf": 0.06, "Ca": 0.01, "Sn": 0.3}, "threshold_shift_V": 1.05, "largest_force_left_eV_per_angstrom": 0.078, "dopants": {"Ca": {"effective_coordination_number": 5.16, "oxygen_bond_angstrom": 2.414, "share_of_its_oxygens_on_Si": 0.82, "share_of_its_oxygens_on_Hf": 0.36}, "Sn": {"effective_coordination_number": 5.02, "oxygen_bond_angstrom": 2.024, "share_of_its_oxygens_on_Si": 0.48, "share_of_its_oxygens_on_Hf": 0.52}}, "Si_O_Si_bridges": 39, "oxygens_on_one_Si": 18, "O_O_bonds": 0}, "structure_from_the_learned_potentials": {"cell_angstrom": [10.5, 10.5, 29.0], "elements": "O O O O O O Si O Si Si Si O O O O O Si Si Si O O O O O O Si Si Si O O O Si O O O O Si O O O O Si O O O O Si Si O O Si Si O O Si O O O O O Si Si Si Si O O O Si O O O Si O O Hf O O Hf O Hf O O O Hf O Hf O O O O Hf O Hf Hf Hf Hf O O O O O O Hf O O O Hf O Hf O O O O Hf O O Hf Hf O O O Hf O O Hf O Hf O O O Hf Hf O O O Hf Hf O O O O Hf O O O Ca O O O O Sn Sn Sn O Sn O O O Ca O O O Sn Sn O O", "tags": "1011100110110100010100100110001000010111100100001000111100111110010101012111221222212211122121112112112221111211222212122112211221112212211122211111111111111111111111", "positions_angstrom": [[8.174, 2.698, 9.731], [5.072, 6.774, 6.413], [4.485, 7.102, 9.807], [10.287, 6.797, 14.521], [9.782, 8.067, 11.558], [7.881, 7.636, 6.076], [1.552, 8.604, 6.418], [5.694, 9.234, 10.4], [3.228, 6.016, 9.605], [4.148, 9.952, 6.251], [6.779, 10.2, 11.126], [10.03, 0.051, 12.328], [2.979, 3.093, 6.32], [2.497, 1.933, 11.74], [3.766, 5.393, 8.143], [9.77, 1.144, 8.508], [4.413, 2.364, 6.552], [8.135, 7.737, 11.881], [8.202, 1.289, 8.911], [3.343, 5.08, 10.937], [1.189, 4.68, 7.902], [5.832, 3.13, 6.244], [1.856, 9.637, 11.907], [2.469, 7.542, 7.283], [9.342, 5.638, 5.355], [3.918, 6.402, 16.414], [2.975, 0.395, 11.728], [9.357, 4.074, 5.801], [6.7, 7.83, 8.267], [0.802, 9.751, 7.282], [1.589, 6.405, 9.567], [0.252, 5.694, 8.763], [4.373, 0.968, 5.703], [9.897, 6.681, 7.762], [2.63, 5.498, 5.82], [8.073, 4.324, 11.725], [3.447, 0.871, 8.705], [6.473, 10.069, 14.751], [0.419, 9.806, 9.832], [7.224, 7.138, 10.636], [8.679, 8.63, 15.705], [7.42, 2.819, 6.524], [1.883, 1.278, 8.522], [2.289, 4.518, 13.325], [0.444, 3.66, 5.713], [4.423, 2.023, 8.14], [1.805, 4.212, 6.445], [0.62, 0.262, 8.521], [7.586, 9.239, 12.159], [3.784, 10.035, 7.843], [9.432, 7.019, 6.222], [6.34, 7.835, 6.69], [3.906, 0.09, 13.084], [9.73, 4.963, 9.761], [5.98, 7.779, 9.753], [7.415, 4.853, 15.109], [8.34, 2.939, 5.115], [7.462, 1.465, 7.457], [0.518, 9.302, 14.425], [3.651, 0.379, 10.247], [3.46, 5.552, 12.509], [10.216, 8.184, 15.336], [10.475, 0.257, 13.879], [3.541, 6.37, 6.868], [8.438, 3.956, 7.199], [7.709, 0.106, 9.846], [2.795, 9.296, 5.546], [9.068, 3.725, 10.618], [5.598, 9.187, 6.126], [6.254, 0.969, 11.935], [0.24, 7.899, 5.679], [0.25, 9.421, 11.381], [7.835, 3.131, 21.866], [10.446, 3.715, 14.209], [2.644, 6.427, 19.76], [1.43, 1.661, 19.76], [7.834, 10.132, 21.867], [3.996, 1.377, 22.364], [1.154, 1.333, 14.001], [1.331, 6.626, 23.459], [7.878, 1.379, 23.824], [10.363, 6.628, 22.065], [10.362, 3.128, 22.067], [7.55, 3.254, 19.646], [2.625, 4.877, 23.835], [1.331, 3.126, 23.459], [0.817, 9.848, 19.057], [3.516, 8.365, 20.07], [6.483, 1.386, 19.681], [7.878, 4.878, 23.822], [6.585, 3.126, 23.453], [3.904, 1.355, 20.244], [9.248, 4.877, 22.351], [2.838, 3.144, 19.717], [9.691, 2.776, 15.981], [7.521, 10.166, 19.712], [0.185, 1.377, 23.88], [6.31, 3.161, 17.965], [6.464, 7.109, 17.848], [5.439, 1.376, 23.885], [4.996, 5.363, 13.002], [3.82, 10.193, 18.146], [1.331, 10.126, 23.46], [0.184, 4.878, 23.881], [2.585, 6.63, 21.878], [3.816, 4.88, 20.296], [10.225, 5.06, 18.568], [9.112, 4.839, 20.226], [5.072, 1.427, 18.036], [10.361, 10.126, 22.068], [10.313, 2.953, 11.302], [8.993, 1.276, 20.211], [5.109, 10.126, 22.072], [6.585, 6.625, 23.453], [2.626, 1.38, 23.836], [5.438, 8.375, 23.884], [5.033, 8.447, 18.229], [9.248, 1.377, 22.352], [0.392, 1.579, 16.884], [2.583, 3.131, 21.876], [7.836, 6.63, 21.866], [7.435, 6.71, 19.618], [0.784, 6.957, 19.266], [2.626, 8.379, 23.833], [3.998, 8.376, 22.362], [8.873, 8.459, 20.13], [10.12, 8.339, 18.441], [5.438, 4.876, 23.884], [7.877, 8.378, 23.821], [6.391, 10.082, 17.703], [2.629, 10.309, 19.772], [6.092, 3.537, 15.997], [0.184, 8.375, 23.881], [5.109, 3.126, 22.072], [6.259, 8.536, 19.904], [6.585, 10.125, 23.454], [9.249, 8.376, 22.351], [8.952, 6.603, 18.175], [3.607, 2.732, 18.003], [0.541, 8.128, 16.702], [5.11, 6.626, 22.07], [3.996, 4.876, 22.363], [2.583, 10.133, 21.877], [1.546, 4.612, 19.218], [4.836, 5.12, 16.145], [2.942, 8.654, 14.157], [5.125, 1.693, 15.954], [6.608, 4.963, 19.853], [9.279, 0.808, 14.812], [2.914, 6.989, 12.864], [5.574, 1.059, 13.821], [10.318, 1.214, 18.719], [6.897, 4.831, 13.145], [6.086, 2.989, 13.921], [1.014, 5.316, 14.875], [7.724, 6.78, 13.146], [4.623, 7.841, 16.02], [3.662, 6.734, 18.028], [6.925, 7.117, 15.533], [8.904, 10.255, 18.007], [0.13, 4.609, 16.578], [9.236, 3.174, 18.26], [1.124, 2.883, 12.726], [7.821, 0.016, 16.13], [7.809, 2.102, 16.2], [2.498, 6.344, 15.65]]}, "structure_after_r2SCAN": {"cell_angstrom": [10.5, 10.5, 29.0], "elements": "O O O O O O Si O Si Si Si O O O O O Si Si Si O O O O O O Si Si Si O O O Si O O O O Si O O O O Si O O O O Si Si O O Si Si O O Si O O O O O Si Si Si Si O O O Si O O O Si O O Hf O O Hf O Hf O O O Hf O Hf O O O O Hf O Hf Hf Hf Hf O O O O O O Hf O O O Hf O Hf O O O O Hf O O Hf Hf O O O Hf O O Hf O Hf O O O Hf Hf O O O Hf Hf O O O O Hf O O O Ca O O O O Sn Sn Sn O Sn O O O Ca O O O Sn Sn O O", "tags": "1011100110110100010100100110001000010111100100001000111100111110010101012111221222212211122121112112112221111211222212122112211221112212211122211111111111111111111111", "positions_angstrom": [[8.146, 2.707, 9.709], [5.072, 6.774, 6.413], [4.468, 7.125, 9.786], [10.282, 7.027, 14.27], [9.752, 8.137, 11.544], [7.881, 7.636, 6.076], [1.552, 8.604, 6.418], [5.674, 9.252, 10.376], [3.223, 6.033, 9.584], [4.148, 9.952, 6.251], [6.746, 10.228, 11.102], [9.939, 0.179, 12.174], [2.979, 3.093, 6.32], [2.531, 2.054, 11.641], [3.766, 5.393, 8.143], [9.77, 1.144, 8.508], [4.413, 2.364, 6.552], [8.12, 7.793, 11.849], [8.202, 1.289, 8.911], [3.363, 5.081, 10.9], [1.189, 4.68, 7.902], [5.832, 3.13, 6.244], [1.786, 9.757, 11.902], [2.469, 7.542, 7.283], [9.342, 5.638, 5.355], [3.86, 6.633, 16.203], [2.921, 0.492, 11.684], [9.357, 4.074, 5.801], [6.7, 7.83, 8.267], [0.802, 9.751, 7.282], [1.582, 6.402, 9.566], [0.252, 5.694, 8.763], [4.373, 0.968, 5.703], [9.897, 6.681, 7.762], [2.63, 5.498, 5.82], [8.115, 4.32, 11.716], [3.447, 0.871, 8.705], [6.38, 10.214, 14.609], [0.428, 9.77, 9.79], [7.202, 7.158, 10.631], [8.609, 8.8, 15.544], [7.42, 2.819, 6.524], [1.883, 1.278, 8.522], [2.329, 4.62, 13.265], [0.444, 3.66, 5.713], [4.423, 2.023, 8.14], [1.805, 4.212, 6.445], [0.62, 0.262, 8.521], [7.539, 9.274, 12.152], [3.784, 10.035, 7.843], [9.432, 7.019, 6.222], [6.34, 7.835, 6.69], [3.824, 0.2, 13.042], [9.694, 4.998, 9.738], [5.962, 7.796, 9.738], [7.483, 4.843, 14.992], [8.34, 2.939, 5.115], [7.462, 1.465, 7.457], [0.412, 9.545, 14.31], [3.637, 0.377, 10.238], [3.466, 5.66, 12.433], [10.143, 8.369, 15.146], [10.373, 0.474, 13.714], [3.541, 6.37, 6.868], [8.438, 3.956, 7.199], [7.715, 0.104, 9.844], [2.795, 9.296, 5.546], [9.063, 3.735, 10.563], [5.598, 9.187, 6.126], [6.197, 1.015, 11.863], [0.24, 7.899, 5.679], [0.202, 9.494, 11.343], [7.699, 3.414, 21.591], [10.394, 3.926, 13.971], [2.493, 6.703, 19.495], [1.293, 1.945, 19.465], [7.698, 10.415, 21.592], [3.86, 1.66, 22.088], [1.089, 1.5, 13.834], [1.194, 6.909, 23.183], [7.742, 1.662, 23.548], [10.226, 6.911, 21.79], [10.226, 3.411, 21.792], [7.416, 3.519, 19.397], [2.489, 5.16, 23.56], [1.195, 3.409, 23.184], [0.678, 10.135, 18.764], [3.381, 8.643, 19.806], [6.351, 1.634, 19.483], [7.742, 5.162, 23.546], [6.449, 3.409, 23.178], [3.764, 1.631, 19.946], [9.112, 5.16, 22.076], [2.693, 3.438, 19.421], [9.455, 3.091, 15.707], [7.387, 10.418, 19.46], [0.048, 1.66, 23.604], [6.158, 3.393, 17.764], [6.323, 7.36, 17.636], [5.302, 1.659, 23.609], [5.02, 5.602, 12.914], [3.669, 10.444, 17.891], [1.195, 10.409, 23.184], [0.048, 5.161, 23.606], [2.448, 6.913, 21.602], [3.665, 5.158, 20.029], [10.083, 5.35, 18.293], [8.973, 5.133, 19.958], [4.922, 1.657, 17.873], [10.225, 10.41, 21.793], [10.342, 2.961, 11.173], [8.869, 1.564, 19.931], [4.973, 10.41, 21.796], [6.449, 6.909, 23.177], [2.489, 1.663, 23.561], [5.302, 8.659, 23.609], [4.904, 8.71, 18.006], [9.112, 1.66, 22.076], [0.207, 1.926, 16.605], [2.447, 3.414, 21.601], [7.7, 6.914, 21.591], [7.313, 6.961, 19.379], [0.622, 7.232, 19.059], [2.49, 8.662, 23.558], [3.861, 8.66, 22.087], [8.748, 8.733, 19.873], [9.985, 8.598, 18.182], [5.302, 5.16, 23.609], [7.741, 8.661, 23.546], [6.267, 10.331, 17.516], [2.472, 10.577, 19.5], [5.96, 3.697, 15.805], [0.048, 8.659, 23.606], [4.973, 3.41, 21.796], [6.124, 8.792, 19.688], [6.449, 10.409, 23.178], [9.113, 8.66, 22.076], [8.802, 6.881, 17.899], [3.503, 3.021, 17.73], [0.487, 8.272, 16.502], [4.973, 6.909, 21.795], [3.86, 5.159, 22.088], [2.447, 10.416, 21.602], [1.428, 4.907, 18.886], [4.87, 5.42, 15.92], [2.841, 8.772, 14.009], [4.972, 1.883, 15.741], [6.471, 5.225, 19.618], [9.143, 1.06, 14.58], [2.841, 7.08, 12.711], [5.462, 1.205, 13.712], [10.176, 1.504, 18.426], [6.877, 4.92, 13.025], [5.947, 3.154, 13.718], [0.954, 5.513, 14.655], [7.726, 6.821, 13.108], [4.509, 8.085, 15.793], [3.568, 6.974, 17.8], [6.852, 7.217, 15.387], [8.788, 10.501, 17.754], [-0.039, 4.897, 16.317], [9.065, 3.484, 17.994], [1.154, 3.039, 12.588], [7.736, 0.209, 15.92], [7.638, 2.262, 16.026], [2.438, 6.496, 15.467]]}, "run_times": ["melt and quench of 2 cells with the learned potential PET-MAD, 64 runs (166 atoms): 2,030 to 5,473 s each on 4 vCPUs (AMD EPYC, Intel Xeon).", "r²SCAN relaxation, 126 runs (166 atoms): 122 to 878 s each on 16 vCPUs (AMD EPYC, Intel Xeon).", "HSE06 single point, 4 runs (166 atoms): 543 to 712 s each on 16 vCPUs (AMD EPYC, Intel Xeon)."]}